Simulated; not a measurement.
{"formula": "Rb2CdGaSb2", "space_group": "Ibam", "property": "Mössbauer parameters", "of": {"nucleus": "121Sb"}, "method": {"name": "r²SCAN+rVV10", "program": "dft", "known_error": "In our tests its isomer shifts missed 16 measured ones by 0.5 mm/s on average, and its quadrupole couplings missed 83 measured ones of various elements, three of them Sb's, by 10% in the median."}, "notes": ["The parameters are for atoms at rest. Velocities are for the γ ray of 37.13 keV. The coupling is eQVzz, for the ground level's tabulated quadrupole moment Q of −543 mb (Stone, IAEA, INDC(NDS)-0833, 2021).", "The isomer shift is against InSb, from the density at the nucleus by a straight line that is fitted to the measured shifts of 16 sites. In our tests that line put InSb itself at +0.47 mm/s, and not at zero. How well it ranks similar crystals hasn't been tested.", "Spin–orbit coupling is left out, which can move the gradients at and beside Sb. In our tests it moved some heavy elements' by next to nothing, and Bi's in Bi₂Se₃ by over half."], "values": {"sites": {"Sb": {"isomer_shift_mm_per_s": 0.26, "quadrupole_coupling_mm_per_s": 4.4, "Vzz_1e21_V_per_m2": -10.0, "asymmetry": 0.49, "Vzz_axis": "at 74° to its shortest bond (to Ga)"}}}, "structure": {"cell": {"a": 7.08, "b": 16.102, "c": 7.05}, "sites": [["Rb", "8j", 0.2484, 0.1677, 0], ["Cd", "4a", 0, 0, 0.25], ["Ga", "4b", 0.5, 0, 0.25], ["Sb", "8j", 0.2392, 0.4067, 0]], "relaxed_in": "r²SCAN+rVV10", "starting_structure": "a calculated one from the Alexandria database"}, "ground_state": {"method": "r²SCAN+rVV10", "program": "dft", "energy_above_hull_meV_per_atom": 26, "magnetic_order": "none"}, "notes_on_the_results": {"notes": ["By Löwdin's projections, Sb's valence shell holds 1.67 s and 4.16 p electrons, of which the p orbital along the axis of Vzz holds 1.54 electrons, and the two across it 1.31 each on average. These counts move charge from anions to cations, so they compare only between sites with like neighbours, and to about 0.03 electron. In our tests such counts followed large changes of a gradient, but not always those of about 10%. In a few test crystals an s electron was worth about −19 mm/s of shift, and a p electron +1."]}, "run_times": {"this_property": ["r²SCAN+rVV10 single point with electric field gradients, 2 runs (12 atoms): 27 s (480 k-points) and 30 s (243 k-points) on 16 vCPUs (Intel Xeon).", "r²SCAN+rVV10 single point (12 atoms, 243 k-points): 24 s on 16 vCPUs (Intel Xeon).", "Together these used 22 vCPU-minutes."]}}